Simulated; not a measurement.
{"formula": "Ti6Rh5Cu", "space_group": "Immm", "property": "relaxed structure and formation energy", "method": {"name": "r²SCAN", "program": "dft", "known_error": "On alloys and other crystals with few anions or none in our tests, it missed measured formation enthalpies by 0.05 eV per atom and volumes by 1.5% on average. Its competing phases and elements may have used any of our builds. Put on one zero, their energies agreed within 0.13 meV per atom in nine of ten, but about one magnetic run in fifty ended in another state."}, "notes": ["The hull is built from a list of measured and predicted phases of these elements, in the same method. Most of those were relaxed by a learned potential and then loosely by DFT, which in a few left the potential's cell as it was.", "In our tests the cohesive energies of 22 transition metals missed by 0.4 eV per atom on average, and a compound carries its elements' errors in proportion.", "The states at the Fermi level are averaged over about 0.1 eV.", "A label such as Ti1 counts that element's sites, in the structure's order.", "The formation energy is relative to ω-Ti (lower in r²SCAN than its usual form), fcc Rh and fcc Cu.", "Our list of phases has no other structure of this formula, so none was compared."], "caution": "Some of these results are doubtful; see the notes after them.", "values": {"formation_energy_eV_per_atom": -0.672, "energy_above_hull_meV_per_atom": 40, "cohesive_energy_eV_per_atom": 5.61, "band_gap_eV": 0.0, "states_at_fermi_level_per_eV_per_atom": 0.96, "unenhanced_sommerfeld_coefficient_mJ_per_K2_per_mol_of_atoms": 2.26, "density_g_per_cm3": 8.18, "volume_Å3_per_atom": 14.64, "magnetic_order": "antiferromagnetic", "kind_of_order_is_decided_in_this_method": false, "net_moment_μB_per_formula_unit": 0.0, "dimensions_of_bonding": 3, "is_polar": false, "nearest_neighbours_Å": {"Ti–Rh": 2.64, "Ti–Cu": 2.67}, "neighbours": {"Ti1": "6 Rh (2 at 2.64, 2 at 2.68 and 2 at 2.70 Å), 2 Cu at 2.67 Å and 6 Ti (4 at 2.96, 1 at 3.33 and 1 at 3.35 Å)", "Ti2": "7 Rh (3 at 2.67, 3 at 2.68 and 1 at 2.72 Å), 1 Cu at 2.67 Å and 6 Ti (4 at 2.96 to 2.97 and 2 at 3.33 to 3.34 Å)", "Rh1": "8 Ti at 2.68 Å and 4 Rh at 2.98 Å", "Rh2": "8 Ti (2 at 2.67, 4 at 2.68 and 2 at 2.70 Å) and 4 Rh at 2.98 Å", "Rh3": "8 Ti (2 at 2.64, 4 at 2.67 and 2 at 2.72 Å), 2 Cu at 2.93 Å and 2 Rh at 2.98 Å", "Cu": "8 Ti at 2.67 Å and 4 Rh at 2.93 Å"}, "lowest_mixture_of_other_formulas": [{"formula": "TiRh", "space_group": "Cmcm", "share_of_atoms": 0.708, "formation_energy_eV_per_atom": -0.814, "structure_is_by_analogy": true}, {"formula": "Ti2Rh", "space_group": "I4/mmm", "share_of_atoms": 0.188, "formation_energy_eV_per_atom": -0.667, "structure_is_from": "the Materials Project"}, {"formula": "TiCu4", "space_group": "Pnma", "share_of_atoms": 0.104, "formation_energy_eV_per_atom": -0.091, "structure_is_from": "the Materials Project"}], "energy_above_that_mixture_meV_per_atom": 40}, "structure": {"cell": {"a": 4.184, "b": 6.673, "c": 12.584}, "sites": [["Ti", "4g", 0, 0.2508, 0], ["Ti", "8l", 0, 0.2496, 0.3337], ["Rh", "2b", 0, 0.5, 0.5], ["Rh", "4i", 0, 0, 0.1684], ["Rh", "4j", 0.5, 0, 0.3369], ["Cu", "2c", 0.5, 0.5, 0]], "relaxed_in": "r²SCAN", "before_relaxation": {"source": "a calculated one from the Alexandria database", "space_group": "Immm", "cell": {"a": 4.177, "b": 6.864, "c": 12.532}, "sites": [["Ti", "4g", 0, 0.2477, 0], ["Ti", "8l", 0, 0.2511, 0.3332], ["Rh", "2b", 0, 0.5, 0.5], ["Rh", "4i", 0, 0, 0.1705], ["Rh", "4j", 0.5, 0, 0.3399], ["Cu", "2c", 0.5, 0.5, 0]]}}, "notes_on_the_results": {"notes": ["DFT reaches this structure both by itself and after a learned potential has taken the relaxation's first steps. No distortion of lower symmetry was looked for, except any that an order of spins or orbitals brings, so the crystal may be unstable against one.", "The magnetic order is undecided, since the lowest states are too close to rank with confidence. Only some starts reach its moments, and DFT often gives such a metal moments that the real one lacks, so this one's may not be real."]}, "run_times": {"relaxation_and_ground_state": ["The learned potential PET-MAD, first guess at the structure, which DFT may not use (12 atoms): 14 s on 4 vCPUs (AMD EPYC).", "r²SCAN single point, 22 runs (12 atoms): from 12 s (240 k-points, light settings) to 38 s (192 k-points, spin-polarised, light settings) on 4 vCPUs (AMD EPYC), summing to 9.1 min.", "r²SCAN single point, 21 runs (spin-polarised): from 15 s (12 atoms, 192 k-points, light settings) to 55 s (24 atoms, 240 k-points) on 16 vCPUs (AMD EPYC), summing to 9.6 min.", "r²SCAN relaxation, 3 runs (12 atoms): from 15 s (243 k-points, 6 steps) to 21 s (240 k-points, 9 steps) on 16 vCPUs (AMD EPYC), summing to 54 s.", "r²SCAN relaxation (12 atoms, 96 k-points, 5 steps): 19 s on 4 vCPUs (AMD EPYC).", "r²SCAN single point with band energies (24 atoms, 240 k-points, bands at 120 k-points, spin-polarised): 92 s on 16 vCPUs (AMD EPYC).", "Together these used 3.9 vCPU-hours."]}}